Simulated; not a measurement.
{"series": "Defects between the atoms in β-Ga2O3, at a charge of +2, as scatterers of heat", "what_changes": "the guest", "about": "These values are gathered from the members' own records, and the series may have further members that aren't given here. A pair of members is compared in the methods that have both. The methods disagree on it if two put it in opposite orders, each by more than any stated margin, and it's otherwise too close to tell if one is within that margin. Signs are counted likewise. A percentage is null where the mean size is within the margin. Agreement between methods doesn't show that they're right.", "quantities": [{"quantity": "the thermal resistivity that 1e20 defects per cm³ add at 300 K, in m K/kW", "methods_and_checks": ["Each value is from VASP's force constants in that method, our T-matrix for one defect, and phono3py's Boltzmann equation, with our own sum over the three lowest branches. HSE06 and PBEsol take part of their force constants from r²SCAN, so the three aren't independent. Scattering by free carriers is left out, and for dopants that give them the measured added resistivity is typically four times r²SCAN's. For other impurities r²SCAN's is typically off by a factor of 1.6, either way. Both missed our pass mark of 1.5. Defects nearly always lower the conductivity, so the tally of signs says little here."], "members": [{"member": "Ni", "r²SCAN": 16.7, "HSE06": 18.3, "PBEsol": 18.5}, {"member": "Zn", "r²SCAN": 20.8, "HSE06": 21.9, "PBEsol": 21.5}], "agreement": {"all methods": {"on_each_member's_sign": {"agree": 2, "disagree": 0}, "on_each_pair's_order": {"agree": 1, "disagree": 0}}, "HSE06 against r²SCAN": {"on_each_member's_sign": {"agree": 2, "disagree": 0}, "on_each_pair's_order": {"agree": 1, "disagree": 0}, "mean_difference": 1.35, "mean_absolute_difference_as_percent_of_the_mean_size": 7.2, "mean_absolute_difference_in_changes_between_members_as_percent_of_their_mean_size": 12.2}, "PBEsol against r²SCAN": {"on_each_member's_sign": {"agree": 2, "disagree": 0}, "on_each_pair's_order": {"agree": 1, "disagree": 0}, "mean_difference": 1.25, "mean_absolute_difference_as_percent_of_the_mean_size": 6.7, "mean_absolute_difference_in_changes_between_members_as_percent_of_their_mean_size": 26.8}}}, {"quantity": "the fall in the conductivity, as a mean over directions, at 300 K with 1e20 defects per cm³, in per cent", "methods_and_checks": ["Each value is from VASP's force constants in that method, our T-matrix for one defect, and phono3py's Boltzmann equation, with our own sum over the three lowest branches. HSE06 and PBEsol take part of their force constants from r²SCAN, so the three aren't independent. Scattering by free carriers is left out, and for dopants that give them the measured added resistivity is typically four times r²SCAN's. For other impurities r²SCAN's is typically off by a factor of 1.6, either way. Both missed our pass mark of 1.5. Defects nearly always lower the conductivity, so the tally of signs says little here."], "members": [{"member": "Ni", "r²SCAN": 24.1, "HSE06": 23.2, "PBEsol": 24.1}, {"member": "Zn", "r²SCAN": 28.4, "HSE06": 26.5, "PBEsol": 27.0}], "agreement": {"margin": 1.0, "all methods": {"on_each_member's_sign": {"agree": 2, "disagree": 0}, "on_each_pair's_order": {"agree": 1, "disagree": 0}}, "HSE06 against r²SCAN": {"on_each_member's_sign": {"agree": 2, "disagree": 0}, "on_each_pair's_order": {"agree": 1, "disagree": 0}, "mean_difference": -1.4, "mean_absolute_difference_as_percent_of_the_mean_size": 5.3, "mean_absolute_difference_in_changes_between_members_as_percent_of_their_mean_size": 23.3}, "PBEsol against r²SCAN": {"on_each_member's_sign": {"agree": 2, "disagree": 0}, "on_each_pair's_order": {"agree": 1, "disagree": 0}, "mean_difference": -0.7, "mean_absolute_difference_as_percent_of_the_mean_size": 2.7, "mean_absolute_difference_in_changes_between_members_as_percent_of_their_mean_size": 32.6}}}]}